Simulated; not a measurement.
{"material": "amorphous SiO₂/largely crystalline HfO₂ with an oxide layer of 75% Ga and 25% Ge", "family": "dipole layers between amorphous silica and largely crystalline hafnia", "design": {"dopant": "Ge", "codopant": "Ga", "share": 75}, "added_cations_1e14_per_cm2": {"Ga": 5.44, "Ge": 1.81}, "method": "Learned potentials made this structure. NEP89 quenched the two films, and PET-MAD relaxed them, and then, with every mass set to 25 u, melted the middle of the stack at 5000 K, held it at 3200 K for 4.5 ps, cooled it to 1400 K in 9 ps and then to 100 K, and relaxed it. r²SCAN at 500 eV (PAW, Γ point, dipole correction) then relaxed it for up to 12 steps, towards 0.12 eV/Å. Atoms tagged 0 stayed where the potentials put them, and those tagged 2 moved as one body. The undoped stacks' and crystalline oxides' values were calculated beforehand in the DFT code, with the same PAW files. A threshold shift is the vacuum step of a blank, which is the same stack with a layer of HfO₂, less this stack's.", "check_against_measurements": "This method missed its check: for six elements, differences between mean shifts were 0.32 V off, where 0.25 was allowed and predicting no change gives 0.44. That supports a large change's direction, and not its size. The other quantities are unchecked. No measured shift was compared for Ga. No measured shift was compared for Ge.", "limits": "There is no silicon channel, gate metal or fixed charge, and the layer was put at the interface by hand. The potentials have no explicit long-range electrostatics. PET-MAD's energies favour large dipoles more than r²SCAN's do, so it probably exaggerates differences between layers. The slab's free faces can set its gap. The melt's height is fixed by an assumed volume for each oxide, which the added thickness mostly repeats.", "note": "This is one small glass. Its step scatters from glass to glass by 0.6 to 1.2 V, depending on the layer, so only the mean of many is a prediction. A state's shares are as the DFT code divides it among the atoms, and another division would give other shares.", "zero_of_the_shifts": "The blank only adds HfO₂ to HfO₂, which should shift nothing, yet its vacuum step lies 0.26 ± 0.05 V from that of the stack with no layer, for an unknown cause. So the zero of these shifts is unsure by about that much, and those from the blank were mostly more negative than the measured ones.", "threshold_shift_of_all_cells_V": {"mean": 0.175, "standard_error": 0.072, "cells": 128, "mean_from_the_stack_with_no_layer": 0.44}, "r2SCAN": {"vacuum_step_hafnia_less_silica_eV": -1.15, "slab_gap_eV": 3.932, "highest_filled_state_shares": {"O": 0.95, "Si": 0.0, "Hf": 0.05, "Ga": 0.0, "Ge": 0.0}, "lowest_empty_state_shares": {"O": 0.57, "Si": 0.04, "Hf": 0.07, "Ga": 0.26, "Ge": 0.06}, "threshold_shift_V": -0.239, "largest_force_left_eV_per_angstrom": 0.153, "dopants": {"Ga": {"effective_coordination_number": 3.96, "oxygen_bond_angstrom": 1.86, "share_of_its_oxygens_on_Si": 0.23, "share_of_its_oxygens_on_Hf": 0.64}, "Ge": {"effective_coordination_number": 3.93, "oxygen_bond_angstrom": 1.767, "share_of_its_oxygens_on_Si": 0.5, "share_of_its_oxygens_on_Hf": 0.38}}, "Si_O_Si_bridges": 41, "oxygens_on_one_Si": 14, "O_O_bonds": 0}, "structure_from_the_learned_potentials": {"cell_angstrom": [10.5, 10.5, 29.0], "elements": "O O O Si O O Si Si O O O O O O Si O O Si Si O O O Si O O Si Si Si Si O O O Si Si O O O O O O O O O Si O Si O O O O O O Si Si Si O Si O Si O Si O O Si O Si Si O O O O O O O Hf O O O Hf O O O Hf O O O O Hf Hf Hf O Hf Hf Hf O Hf Hf O Hf O Hf Hf O O O Hf Hf O O O O O Hf O O O Hf O O O Hf Hf O Hf O Hf Hf O O O O O O O O O Hf O O O O O O O O Ga Ga O O O O O O Ga Ge O O Ga Ge Ga O O Ga O O", "tags": "001010111011001110000110000011110101011110001100110011000111111100001100212122211211121222112121112111212212211112122212222121111112221122221212111111111111111111111", "positions_angstrom": [[1.993, 1.491, 9.05], [4.124, 2.274, 7.653], [8.395, 2.514, 12.436], [9.264, 4.665, 6.128], [8.666, 8.9, 10.251], [5.684, 2.677, 5.621], [4.881, 8.956, 9.411], [3.924, 3.995, 11.4], [0.153, 3.739, 11.444], [8.797, 4.752, 7.683], [4.78, 8.433, 12.853], [0.966, 5.663, 9.757], [2.145, 7.383, 8.113], [10.11, 0.345, 8.805], [5.989, 6.128, 10.167], [2.986, 1.546, 14.811], [3.618, 3.334, 9.947], [0.971, 0.713, 8.042], [4.201, 2.12, 6.047], [4.209, 0.537, 5.685], [8.827, 8.846, 6.138], [0.455, 1.811, 15.808], [8.723, 10.261, 9.353], [0.707, 1.694, 6.759], [6.186, 9.282, 6.118], [2.077, 8.446, 6.88], [9.853, 7.606, 6.448], [4.667, 9.713, 6.506], [4.04, 1.458, 13.502], [6.139, 9.518, 10.254], [5.045, 5.176, 11.146], [6.785, 5.009, 9.242], [0.854, 7.152, 9.077], [8.998, 3.701, 11.446], [7.365, 2.613, 7.752], [6.902, 7.14, 11.139], [4.688, 10.034, 8.094], [5.191, 7.3, 9.243], [10.091, 8.495, 12.852], [0.738, 8.135, 10.357], [3.515, 0.278, 12.505], [10.065, 7.369, 8.074], [2.804, 2.816, 5.474], [7.881, 3.848, 8.67], [4.151, 2.857, 12.57], [7.69, 3.216, 16.379], [1.689, 9.894, 7.485], [1.978, 3.761, 7.751], [10.15, 4.218, 14.13], [7.485, 9.741, 12.447], [3.549, 8.567, 6.205], [7.71, 10.076, 8.141], [3.58, 9.204, 12.087], [1.083, 5.05, 11.259], [2.926, 2.761, 8.62], [8.186, 3.61, 5.455], [1.425, 3.113, 6.366], [3.64, 9.117, 10.443], [1.76, 0.761, 15.608], [8.67, 3.332, 9.931], [7.264, 8.728, 11.106], [8.025, 2.176, 15.18], [9.962, 0.714, 13.033], [0.777, 7.937, 11.973], [9.304, 6.249, 5.712], [7.235, 2.443, 6.13], [7.643, 9.903, 6.531], [7.726, 0.898, 5.839], [8.253, 0.896, 10.402], [2.56, 4.784, 11.79], [0.268, 4.088, 5.795], [0.856, 7.983, 5.896], [8.32, 4.946, 23.492], [9.74, 6.6, 18.109], [1.776, 3.194, 23.116], [8.727, 2.79, 17.6], [8.318, 1.447, 23.488], [0.305, 10.195, 21.731], [9.691, 8.444, 22.017], [0.88, 3.449, 18.163], [7.076, 5.202, 18.833], [0.303, 3.196, 21.729], [5.469, 1.485, 18.235], [6.557, 0.163, 17.035], [9.364, 4.835, 19.888], [3.028, 10.201, 21.533], [4.167, 8.448, 19.863], [1.777, 10.194, 23.118], [1.777, 6.693, 23.112], [7.028, 6.694, 23.12], [5.49, 1.071, 14.1], [0.114, 1.558, 18.088], [4.443, 8.446, 22.015], [2.922, 10.246, 19.374], [3.071, 8.446, 23.484], [5.603, 8.541, 17.755], [8.128, 6.794, 19.317], [6.986, 8.594, 19.247], [7.024, 3.194, 23.117], [1.306, 10.071, 14.666], [7.993, 3.128, 19.514], [0.069, 8.468, 18.054], [0.628, 1.445, 23.544], [5.946, 6.136, 14.825], [3.071, 4.944, 23.483], [9.691, 1.444, 22.017], [9.769, 2.352, 14.275], [5.88, 8.448, 23.545], [5.553, 3.193, 21.727], [0.521, 6.271, 12.261], [7.098, 1.075, 19.391], [0.392, 8.091, 16.041], [2.569, 3.225, 19.462], [3.03, 6.696, 21.529], [4.606, 6.712, 17.896], [5.556, 6.696, 21.73], [4.438, 1.444, 22.017], [0.63, 4.947, 23.542], [9.452, 8.456, 19.882], [8.279, 10.195, 21.534], [7.026, 10.195, 23.117], [9.689, 4.945, 22.017], [8.321, 8.444, 23.49], [5.262, 4.642, 18.129], [0.63, 8.442, 23.543], [3.033, 6.742, 19.36], [6.704, 10.341, 15.138], [8.466, 5.099, 11.991], [1.613, 1.372, 19.51], [9.52, 1.68, 19.864], [6.015, 3.157, 19.3], [8.278, 6.695, 21.534], [0.305, 6.694, 21.723], [5.879, 4.944, 23.542], [6.138, 3.067, 16.812], [1.734, 5.133, 19.857], [4.442, 4.944, 22.013], [5.877, 1.444, 23.543], [3.024, 3.19, 21.53], [3.07, 1.446, 23.492], [4.197, 5.002, 19.833], [8.275, 3.198, 21.533], [4.149, 1.388, 19.89], [5.557, 10.196, 21.724], [8.729, 6.922, 14.559], [0.325, 5.152, 18.663], [9.429, 5.733, 13.409], [8.001, 4.752, 16.048], [7.313, 7.33, 17.127], [2.212, 8.418, 12.47], [4.33, 10.179, 17.957], [1.719, 8.556, 19.129], [8.575, 9.842, 15.054], [8.206, 10.096, 19.544], [7.461, 6.384, 15.635], [3.829, 3.155, 17.92], [1.79, 0.348, 17.221], [10.182, 9.208, 14.539], [8.513, 0.681, 12.091], [4.768, 7.481, 14.426], [1.82, 6.347, 17.654], [5.493, 8.766, 15.63], [1.909, 7.072, 16.0], [9.566, 10.215, 18.062], [3.12, 6.832, 14.813]]}, "structure_after_r2SCAN": {"cell_angstrom": [10.5, 10.5, 29.0], "elements": "O O O Si O O Si Si O O O O O O Si O O Si Si O O O Si O O Si Si Si Si O O O Si Si O O O O O O O O O Si O Si O O O O O O Si Si Si O Si O Si O Si O O Si O Si Si O O O O O O O Hf O O O Hf O O O Hf O O O O Hf Hf Hf O Hf Hf Hf O Hf Hf O Hf O Hf Hf O O O Hf Hf O O O O O Hf O O O Hf O O O Hf Hf O Hf O Hf Hf O O O O O O O O O Hf O O O O O O O O Ga Ga O O O O O O Ga Ge O O Ga Ge Ga O O Ga O O", "tags": "001010111011001110000110000011110101011110001100110011000111111100001100212122211211121222112121112111212212211112122212222121111112221122221212111111111111111111111", "positions_angstrom": [[1.993, 1.491, 9.05], [4.124, 2.274, 7.653], [8.356, 2.54, 12.43], [9.264, 4.665, 6.128], [8.696, 8.958, 10.269], [5.684, 2.677, 5.621], [4.918, 9.014, 9.423], [3.909, 4.13, 11.334], [0.119, 3.838, 11.451], [8.797, 4.752, 7.683], [4.904, 8.552, 12.79], [0.916, 5.682, 9.759], [2.145, 7.383, 8.113], [10.11, 0.345, 8.805], [6.028, 6.2, 10.136], [3.262, 1.823, 14.822], [3.599, 3.411, 9.916], [0.971, 0.713, 8.042], [4.201, 2.12, 6.047], [4.209, 0.537, 5.685], [8.827, 8.846, 6.138], [0.712, 2.28, 15.745], [8.716, 10.293, 9.34], [0.707, 1.694, 6.759], [6.186, 9.282, 6.118], [2.077, 8.446, 6.88], [9.853, 7.606, 6.448], [4.667, 9.713, 6.506], [4.178, 1.663, 13.432], [6.17, 9.576, 10.276], [5.035, 5.288, 11.09], [6.794, 5.048, 9.221], [0.854, 7.152, 9.077], [8.966, 3.766, 11.484], [7.365, 2.613, 7.752], [6.939, 7.203, 11.119], [4.688, 10.034, 8.094], [5.228, 7.373, 9.221], [10.198, 8.749, 12.732], [0.818, 8.185, 10.316], [3.656, 0.398, 12.547], [10.065, 7.369, 8.074], [2.804, 2.816, 5.474], [7.881, 3.848, 8.67], [4.183, 3.019, 12.495], [7.932, 3.776, 16.16], [1.689, 9.894, 7.485], [1.978, 3.761, 7.751], [10.148, 4.225, 14.018], [7.582, 9.851, 12.445], [3.549, 8.567, 6.205], [7.71, 10.076, 8.141], [3.668, 9.326, 12.088], [1.043, 5.144, 11.284], [2.926, 2.761, 8.62], [8.186, 3.61, 5.455], [1.425, 3.113, 6.366], [3.685, 9.224, 10.45], [1.934, 1.158, 15.523], [8.649, 3.39, 9.963], [7.296, 8.798, 11.134], [8.142, 2.591, 15.091], [10.239, 0.958, 12.56], [0.857, 8.048, 11.928], [9.304, 6.249, 5.712], [7.235, 2.443, 6.13], [7.643, 9.903, 6.531], [7.726, 0.898, 5.839], [8.171, 0.956, 10.31], [2.544, 4.897, 11.756], [0.268, 4.088, 5.795], [0.856, 7.983, 5.896], [8.527, 5.701, 23.254], [10.03, 7.371, 17.937], [1.982, 3.948, 22.878], [8.943, 3.43, 17.416], [8.524, 2.202, 23.25], [0.511, 10.95, 21.493], [9.897, 9.199, 21.78], [1.081, 4.181, 17.954], [7.32, 5.912, 18.498], [0.509, 3.951, 21.491], [5.674, 2.217, 18.02], [6.78, 0.726, 16.894], [9.559, 5.589, 19.651], [3.234, 10.956, 21.295], [4.416, 9.207, 19.608], [1.983, 10.95, 22.88], [1.983, 7.448, 22.874], [7.234, 7.449, 22.882], [5.69, 1.41, 13.936], [0.275, 2.288, 17.916], [4.649, 9.201, 21.777], [3.121, 10.94, 19.148], [3.277, 9.201, 23.246], [5.79, 9.288, 17.638], [8.371, 7.515, 19.066], [7.19, 9.314, 19.084], [7.23, 3.949, 22.879], [1.404, 10.654, 14.42], [8.167, 3.896, 19.287], [0.342, 9.274, 17.864], [0.834, 2.2, 23.306], [5.981, 6.52, 15.291], [3.277, 5.699, 23.245], [9.897, 2.2, 21.779], [9.901, 2.306, 14.146], [6.086, 9.203, 23.307], [5.759, 3.948, 21.489], [0.521, 6.404, 12.266], [7.29, 1.823, 19.18], [0.485, 8.642, 15.814], [2.809, 3.971, 19.214], [3.236, 7.451, 21.291], [4.806, 7.469, 17.705], [5.762, 7.451, 21.492], [4.644, 2.199, 21.779], [0.836, 5.702, 23.304], [9.666, 9.213, 19.636], [8.485, 10.95, 21.296], [7.232, 10.95, 22.879], [9.895, 5.7, 21.779], [8.527, 9.2, 23.252], [5.468, 5.39, 17.797], [0.836, 9.197, 23.305], [3.249, 7.459, 19.152], [6.972, 10.903, 15.009], [8.403, 5.148, 12.043], [1.855, 2.09, 19.186], [9.72, 2.431, 19.659], [6.198, 3.915, 19.04], [8.484, 7.45, 21.296], [0.511, 7.449, 21.485], [6.085, 5.699, 23.304], [6.373, 3.725, 16.587], [1.952, 5.844, 19.68], [4.648, 5.699, 21.775], [6.083, 2.199, 23.305], [3.23, 3.945, 21.292], [3.276, 2.201, 23.255], [4.425, 5.724, 19.566], [8.481, 3.953, 21.295], [4.347, 2.133, 19.646], [5.763, 10.951, 21.486], [8.686, 7.289, 14.263], [0.562, 5.891, 18.464], [9.358, 5.782, 13.472], [8.344, 5.289, 15.792], [7.654, 8.065, 16.976], [2.277, 8.557, 12.465], [4.505, 10.925, 17.711], [1.915, 9.226, 19.061], [8.962, 10.718, 14.703], [8.384, 10.828, 19.32], [7.659, 6.919, 15.625], [4.038, 3.895, 17.648], [1.88, 0.56, 17.076], [10.392, 9.64, 14.277], [8.625, 0.77, 11.96], [4.96, 7.876, 14.5], [2.043, 7.045, 17.493], [5.774, 9.298, 15.458], [1.996, 7.634, 15.799], [9.724, 10.954, 17.854], [3.279, 7.272, 14.739]]}, "run_times": ["melt and quench of 2 cells with the learned potential PET-MAD, 64 runs (165 atoms): 2,608 to 5,691 s each on 4 vCPUs (AMD EPYC, Intel Xeon).", "r²SCAN relaxation, 128 runs (165 atoms): 103 to 816 s each on 16 vCPUs (AMD EPYC, Intel Xeon).", "HSE06 single point, 4 runs (165 atoms): 396 to 759 s each on 16 vCPUs (AMD EPYC)."]}